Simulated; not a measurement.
{"formula": "Y5In3", "space_group": "P6_3/mcm", "property": "relaxed structure and formation energy", "method": {"name": "r²SCAN", "program": "dft", "known_error": "On alloys and other crystals with few anions or none in our tests, it missed measured formation enthalpies by 0.05 eV per atom and volumes by 1.5% on average. Its competing phases and elements may have used one too. Put on one zero, their energies agreed within 0.13 meV per atom in nine of ten, but about one magnetic run in fifty ended in another state."}, "notes": ["A learned potential took the relaxation's first steps, and DFT finished it. No distortion of lower symmetry was looked for, except any that an order of spins or orbitals brings, so the crystal may be unstable against one.", "The hull is built from a list of measured and predicted phases of these elements, in the same method. Most of those were relaxed by a learned potential and then loosely by DFT, which in a few left the potential's cell as it was.", "In our tests the cohesive energies of 22 transition metals missed by 0.4 eV per atom on average, and a compound carries its elements' errors in proportion.", "The states at the Fermi level are averaged over about 0.1 eV.", "A label such as Y1 counts that element's sites, in the structure's order."], "values": {"formation_energy_eV_per_atom": -0.535, "energy_above_hull_meV_per_atom": 21, "cohesive_energy_eV_per_atom": 4.01, "band_gap_eV": 0.0, "states_at_fermi_level_per_eV_per_atom": 1.19, "unenhanced_sommerfeld_coefficient_mJ_per_K2_per_mol_of_atoms": 2.81, "density_g_per_cm3": 5.56, "volume_Å3_per_atom": 29.43, "magnetic_order": "none", "dimensions_of_bonding": 3, "is_polar": false, "nearest_neighbours_Å": {"Y–In": 3.16}, "neighbours": {"Y1": "6 In at 3.22 Å and 8 Y (2 at 3.31 and 6 at 3.89 Å)", "Y2": "5 In (2 at 3.16, 1 at 3.26 and 2 at 3.62 Å) and 10 Y (2 at 3.77, 4 at 3.89 and 4 at 3.96 Å)", "In": "9 Y at 3.16 to 3.62 Å"}, "shortest_distances_of_other_pairs_Å": {"In–In": 3.77}, "lowest_mixture_of_other_formulas": [{"formula": "Y3In2", "space_group": "I4/mcm", "share_of_atoms": 0.625, "formation_energy_eV_per_atom": -0.592, "structure_is_by_analogy": true}, {"formula": "Y2In", "space_group": "P6_3/mmc", "share_of_atoms": 0.375, "formation_energy_eV_per_atom": -0.495, "structure_is_from": "the Materials Project"}], "energy_above_that_mixture_meV_per_atom": 21}, "structure": {"cell": {"a": 9.057, "c": 6.628}, "sites": [["Y", "4d", "1/3", "2/3", 0], ["Y", "6g", 0.2401, 0, 0.25], ["In", "6g", 0.5996, 0, 0.25]], "relaxed_in": "r²SCAN", "before_relaxation": {"source": "a calculated one from the Open Quantum Materials Database", "space_group": "P6_3/mcm", "cell": {"a": 9.061, "c": 6.572}, "sites": [["Y", "4d", "1/3", "2/3", 0], ["Y", "6g", 0.2372, 0, 0.25], ["In", "6g", 0.5989, 0, 0.25]]}}, "notes_on_the_results": {"notes": ["The formation energy is relative to hcp Y (ferromagnetic in r²SCAN, unlike the real metal; the moments lower it by about 40 meV per atom) and tetragonal In.", "Another structure of this formula, one built by analogy in space group I4/mcm, lies 18 meV per atom below the crystal. That structure has a formation energy of −0.552 eV per atom and 28.5 Å³ per atom, and is listed with 16 atoms in its primitive cell. On its own mesh of k-points, that structure's gap is zero in r²SCAN.", "The relaxed crystal is itself among the listed phases, one built by analogy with a form of Ho₅In₃.", "No lower state came from starting with parallel or opposed spins."]}, "run_times": {"relaxation_and_ground_state": ["r²SCAN single point, 8 runs (16 atoms): from 12 s (96 k-points, light settings) to 63 s (36 k-points, spin-polarised) on 4 vCPUs (AMD EPYC), summing to 5.9 min.", "r²SCAN single point, 8 runs: from 14 s (16 atoms, 96 k-points, spin-polarised, light settings) to 2.0 min (32 atoms, 48 k-points, spin-polarised, light settings) on 16 vCPUs, summing to 6.5 min.", "r²SCAN relaxation (16 atoms, 96 k-points, 4 steps): 7 s on 16 vCPUs (AMD EPYC).", "r²SCAN single point with band energies (16 atoms, 150 k-points, bands at 68 k-points): 17 s on 16 vCPUs (AMD EPYC).", "Together these used 2.2 vCPU-hours."]}}